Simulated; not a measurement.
{"formula": "Ca(SCN)2", "space_group": "C2/c", "property": "point defect", "of": {"defect": "O on N's site"}, "method": {"name": "HSE06 supercell at one k-point, with the atoms held where r²SCAN left them after a search in PBEsol, and corrected for its size", "program": "VASP 6.6.1, with our DFT code for the band gap and the permittivities, and pydefect 0.10.1 for the correction"}, "notes": ["Charges from +1 to −3 were calculated, in a supercell of 56 atoms whose images lie 10.1 Å apart. There, at one mean-value k-point, away from Γ, VASP relaxed 18 defect structures with PBEsol, and then, with r²SCAN, the best at each charge that the defect held. A relaxation stops, often at its first step in the second functional, once it is predicted to gain under 4 meV more in the first or 8 meV in the second, and that gain is counted. One that runs out of steps may have up to 50 meV left. The size correction (after Kumagai and Oba) uses a static permittivity of 5.7 to 8.6 by axis.", "Only the nearest neighbours are listed, so longer bonds may be left out.", "The remaining notes are on the crystal's structure and ground state.", "The gap in r²SCAN is typically 20 to 30% too narrow, by our tests."], "caution": "Some of these results are doubtful; see the notes after them.", "values": {"host_band_gap_eV": 4.6, "stable_charges": [1, -1, -2], "transition_levels": [{"charges": "+1/-1", "above_valence_band_eV": 2.23, "below_conduction_band_eV": 2.37}, {"charges": "-1/-2", "above_valence_band_eV": 4.09, "below_conduction_band_eV": 0.51}]}, "structure": {"cell": {"a": 9.754, "b": 6.404, "c": 7.761, "beta": 90.29}, "sites": [["Ca", "4e", 0, 0.0883, 0.25], ["C", "8f", 0.1162, 0.3599, 0.8979], ["N", "8f", 0.0566, 0.2128, 0.95], ["S", "8f", 0.2006, 0.4426, 0.3233]], "relaxed_in": "r²SCAN", "starting_structure": "a measured one from the Crystallography Open Database"}, "ground_state": {"method": "r²SCAN", "program": "our DFT code", "energy_above_hull_meV_per_atom": 193, "magnetic_order": "none"}, "notes_on_the_results": {"notes": ["VASP then ran HSE06 on five of the defect's structures and on the perfect cell, with the atoms held. Those are the states that were stable in r²SCAN or might become so, and the hybrid hasn't tested any other charge. The valence-band top is the perfect cell's highest level, moved by r²SCAN's step from its k-point to the true top, and the gap of 4.6 eV is HSE06's by our DFT code.", "As the Fermi level rises through the gap, the defect's charge goes from +1 to −1, then −2. (+1/−1) lies 2.23 eV above the valence-band top and 2.37 eV below the conduction-band bottom. It takes more than one electron at once (negative U), and there the charge 0 lies 0.23 eV higher. (−1/−2) lies 4.09 eV above the valence-band top and 0.51 eV below the conduction-band bottom.", "Counting from the valence-band top, the study from r²SCAN's energies, in the same gap, has (+1/−1) at 2.22 eV; (−1/−2) at 3.92 eV.", "At a charge of +1, it has 1 C at 1.18 Å, where N had 1 C at 1.18 Å. At a charge of −1, it has 1 C at 1.27 Å, where N had 1 C at 1.18 Å, and lies 0.4 Å off the site, and 2 C atoms have moved 0.8 to 1.0 Å off their sites. At a charge of −2, with one unpaired electron and 70% of the atoms' spin on one C and one N, it has 1 C at 1.33 Å, where N had 1 C at 1.18 Å, and lies 0.3 Å off the site, and 2 C atoms have moved 0.9 to 1.0 Å off their sites.", "At a charge of −2, HSE06 leaves a force of 0.8 eV/Å, net of any in the perfect cell, on an atom, so that state might gain up to some tenths of an eV by relaxing.", "In the study in r²SCAN, the last electron at a charge of −2 is bound hardly more deeply, if at all, than one that traps itself in the perfect crystal, which gains 0.67 eV with its self-interaction avoided. So it may belong or pass to the host, and that charge may not be stable. HSE06 often makes so wide a gap too narrow, by a few tenths of an eV or, in the widest, by over 2 eV, so levels may lie further from one edge or both than is given, and one just inside the true gap may be missed."], "on_the_method": {"known_error": "Twenty donors' levels were 0.13 eV from measured ones on average, but the eight deeper than 0.1 eV were 0.3 off and the worst 1.2."}}, "run_times": {"this_property": ["Our DFT code, r²SCAN single point (14 atoms, 48 k-points): 9 s on 4 vCPUs (Intel Xeon Platinum 8488C).", "Our DFT code, HSE06 single point with band energies (14 atoms, 24 k-points, bands at 7 k-points): 73 s on 16 vCPUs (AMD EPYC).", "Our DFT code, r²SCAN single point with band energies (14 atoms, 75 k-points, bands at 4 k-points): 12 s on 4 vCPUs (AMD EPYC).", "Our DFT code, r²SCAN DFPT Γ-point phonons, permittivity and Born charges with their ground state (14 atoms, 48 k-points, further k-points of its own for the field's response): 26 s on 16 vCPUs (AMD EPYC).", "pydefect, finite-size charge corrections, 23 runs: 2 to 4 s each on 4 vCPUs, summing to 57 s.", "Its runs, timed or not, include those on the perfect crystal, and the semilocal search for the defect's structures."]}}